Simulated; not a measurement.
{"formula": "KAgPuTe3", "space_group": "Cmcm", "property": "effective masses", "method": {"name": "r²SCAN+rVV10 without spin–orbit coupling or phonons, as the bare bands' conductivity masses, averaged over each edge's carriers at 300 K", "program": "The DFT code and BoltzTraP2 26.3.1", "known_error": "We have no test on magnets or on bands as narrow as its electrons', whose masses depend strongly on the functional, and whose real carriers often hop as small polarons."}, "notes": ["A carrier's mass is the harmonic mean over directions.", "The distance to the next band is the least at one k-point, among the states within 0.1 eV of the edge.", "The moments are held in their order, which a real crystal may have lost at 300 K. Another order, even of nearly the same energy, can halve or double a heavy mass.", "Values are capped at 50 mₑ. A heavier mass is only rough, and the interpolation's noise can make it far too light.", "In reality an actinide's 5f bands are much changed by spin–orbit coupling and by correlation, which are left out, so the figures for any edge that is made of them are only a rough guide.", "The remaining notes are on the crystal's structure and ground state.", "A partly filled 5f shell has several states in r²SCAN, and a calculation can end in one that is up to 0.1 eV per atom above the lowest, with another gap and another ranking of the magnetic orders.", "The ground state's band edges weren't searched for again with spin–orbit coupling, so its gap with that may be too wide. The ground state's two gaps alone don't show whether spin–orbit coupling has inverted the bands.", "r²SCAN+rVV10 can choose the wrong magnetic order, or give one to a crystal that really has none."], "caution": "Some of these results are doubtful; see the notes after them.", "structure": {"cell": {"a": 4.478, "b": 15.184, "c": 11.454}, "sites": [["K", "4c", 0, 0.2452, 0.25], ["Ag", "4c", 0, 0.5364, 0.25], ["Pu", "4a", 0, 0, 0], ["Te", "4c", 0, 0.925, 0.25], ["Te", "8f", 0, 0.3658, 0.5473]], "relaxed_in": "r²SCAN+rVV10", "starting_structure": "a calculated one from the Open Quantum Materials Database"}, "values": {"electron_mass_mₑ": 6.1, "electron_masses_by_direction_mₑ": {"along c": 4.0, "along a": 4.2, "along b": "over 50"}, "electron_density_of_states_mass_mₑ": 11, "effective_density_of_conduction_states_at_300_K_per_cm3": 8.8e+20, "distance_to_the_next_conduction_band_of_its_spin_eV": 0.0, "hole_mass_mₑ": 1.9, "hole_masses_by_direction_mₑ": {"along c": 1.1, "along a": 1.5, "along b": 48}, "hole_density_of_states_mass_mₑ": 4.1, "effective_density_of_valence_states_at_300_K_per_cm3": 2.1e+20, "distance_to_the_next_valence_band_of_its_spin_eV": 0.0}, "ground_state": {"method": "r²SCAN+rVV10", "program": "dft", "energy_above_hull_meV_per_atom": 13, "magnetic_order": "antiferromagnetic"}, "notes_on_the_results": {"notes": ["Spin–orbit coupling, which is left out, takes much of r²SCAN+rVV10's gap, so the real masses may be far from these, and even several times lighter.", "Electrons: 3.96 mₑ along c, 4.23 along a and over 1100 along b, with a harmonic mean of 6.12. Their density-of-states mass, with all bands and valleys, is 10.7 mₑ. At the edge's own wavevector, the next band of its spin lies 0.09 eV higher. Among the states within 0.1 eV of the edge, that vertical distance falls to zero.", "Two bands of one spin meet at the valence top, to within 5 meV.", "HSE06 leaves no gap, so the real crystal may be a semimetal without these band edges.", "The magnetic cell is twice as large as the crystal's primitive cell. That folds the bands, so the next band can be the same one, brought from another wavevector.", "The remaining notes are on the crystal's structure and ground state.", "The ground state's moments on plutonium are the spins alone, without the orbital moments that spin–orbit coupling brings. The real moments on plutonium, and their order, may be quite different, or they may vanish.", "In r²SCAN+rVV10, a gap as narrow as this crystal's is often half the real one, or less."]}, "run_times": {"this_property": ["r²SCAN+rVV10 single point with band energies, 9 runs (24 atoms, 144 k-points, spin-polarised): from 7.5 min (bands at 1 k-point) to 21 min (bands at 138 k-points) on 16 vCPUs (Intel Xeon), summing to 2.2 h.", "BoltzTraP2, band interpolation and Boltzmann transport (24 atoms, 28 bands, 628 irreducible k-points): 11 s on 4 vCPUs (AMD EPYC).", "Together these used 35 vCPU-hours."]}}